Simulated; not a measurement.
{"material": "A monolayer of TaOI₂, of NbOI₂'s type", "series": ["A monolayer of TaOI₂: the biaxial strain changes", "A monolayer of TaOI₂: the strain along x (with y held) changes", "A monolayer of TaOI₂: the strain along y (with x held) changes", "Monolayers of NbOI₂'s type, with X and I: the element X changes", "Monolayers of NbOI₂'s type, with Ta and X: the element X changes"], "method": "Plane-wave PAW DFT in VASP, with static nuclei and a dipole correction, for a free-standing layer. It's relaxed in r²SCAN+rVV10 at 700 eV and 8×4 k-points, and everything is relaxed again in each of r²SCAN, PBEsol and LDA. The polar form's lattice is relaxed. HSE06 gives single points on the r²SCAN+rVV10 structures, at 450 eV and 6×4 k-points. Levels are generalised Kohn–Sham ones, on the mesh and the lines of symmetry, or for HSE06 on its mesh and at the main method's edges and valleys. Spin–orbit coupling is left out unless it's named, and starts with spin were tried in r²SCAN+rVV10. The layer's type of structure is assumed, and it may never have been made in that form. The polar form is tested by shaking it and relaxing it again without symmetry, in one cell. A reversal is the same in every cell, on the polar form's lattice. Its path is a climbing-image elastic band without symmetry, by way of the lowest of several forms that lie midway between the polarities. Any other of those that lies under that band's top gets a band too, and the lowest top, to within 1%, is the barrier. It's tested for a lower way beside it, by its curvatures or, if it's a midway form, by a shake. HSE06's barrier is only the highest of its energies at the summits and wells of r²SCAN+rVV10's path, and not its own saddle's. Real layers switch by nuclei and moving walls, so the barrier gives no coercive field or Curie temperature. The FFT grids are set by hand, so that compared runs share them, and VASP warns wherever one is under its accurate size.", "definitions": "The layer has metal–oxygen chains along x, which halogens bridge along y, in a rectangular cell of 8 atoms. Its polar shift is the metals' along x, from midway between their oxygens. The pairing is the difference between the long and short metal–metal distances along y. The polarisation is the dipole per area, from Berry phases on the straight way from no shift, and the effective charge is a metal's share of that dipole over the shift.", "known_errors": ["Against measurements, r²SCAN+rVV10's mean absolute error, as a share of their mean, is 0.4% for lattice constants (16 values; 8% in changes between like cases, with 15 of 16 the right way; mark met); 21% for polar displacements in the types of NbOI₂ and CuInP₂S₆ (8 values, mostly too low; 33% in changes between like cases, with 5 of 5 the right way; mark missed); 5% for the metals' pairing in NbOI₂'s type (3 values, mostly too high; 16% in changes between like cases, with 3 of 3 the right way; mark met); and it's right on whether one cell is polar, antipolar or centred for 17 of 17 compounds (mark met). The marks are our own, and were set beforehand. Nearly all those measurements are of bulk crystals, and some at room temperature. They don't include the lattices of SnS, SnSe, GeS or GeSe, on which the methods differ far more.", "Polarisations and barriers weren't checked against measurements. In an early sample of these monolayers, r²SCAN+rVV10's barriers differ from the RPA's by 4.6% (4 cases, mostly above, and 8% at worst). A barrier depends steeply on the lattice. Repeats with other shakes and four times the search found no lower form, and moved the relaxed barriers by up to 0.2 meV a cell in SnS, GeSe and In₂Se₃, and 2.5 meV (0.9%) in CuInP₂S₆.", "In an early sample, Quantum ESPRESSO differs from VASP by 0.1% (2 cases, mostly below, and 0.8% at worst) in the polarisation, and 3.0% (2 cases, and 47% at worst) in the barrier. Each such percentage is the sum of the differences' sizes over the sum of the values'. A later case can differ by more than the sample's worst.", "Band edges and gaps weren't checked against measurements. These methods' gaps, HSE06's included, are usually under a free layer's quasiparticle gap."], "verdict": {"r²SCAN+rVV10": "It has no polar well of 0.1 meV a cell or more.", "r²SCAN": "It has no polar well of 0.1 meV a cell or more.", "PBEsol": "It has no polar well of 0.1 meV a cell or more.", "LDA": "It has no polar well of 0.1 meV a cell or more.", "methods_agree_on_whether_it_has_a_stable_polar_form": "yes"}, "form_relaxed_from_a_polar_start": {"r²SCAN+rVV10": {"lattice_A": [3.867, 7.442], "thickness_A": 4.63, "polar_shift_A": 0.0, "pairing_A": 1.322}, "r²SCAN": {"lattice_A": [3.873, 7.481], "thickness_A": 4.62, "polar_shift_A": 0.0, "pairing_A": 1.331}, "PBEsol": {"lattice_A": [3.863, 7.406], "thickness_A": 4.58, "polar_shift_A": 0.0, "pairing_A": 1.276}, "LDA": {"lattice_A": [3.842, 7.345], "thickness_A": 4.56, "polar_shift_A": 0.0, "pairing_A": 1.258}, "r²SCAN+rVV10_bonds_A": ["Ta: 2 O at 1.93, 2 I at 2.77, 2 I at 2.89"], "gap_eV": {"r²SCAN+rVV10": 1.236, "r²SCAN": 1.232, "PBEsol": 0.909, "PBEsol with spin–orbit coupling": 0.86, "LDA": 0.849, "HSE06": 1.817}, "valence_and_conduction_edges_against_the_vacuum_above_eV": {"r²SCAN+rVV10": [-5.287, -4.05], "r²SCAN": [-5.272, -4.04], "PBEsol": [-4.989, -4.08], "PBEsol with spin–orbit coupling": [-4.952, -4.092], "LDA": [-5.169, -4.32], "HSE06": [-5.651, -3.834]}, "their_places": {"r²SCAN+rVV10": ["X", "Y"], "PBEsol with spin–orbit coupling": ["X", "Γ"], "HSE06": ["X", "Y"]}}, "other_forms'_energies_on_that_lattice_meV_per_cell": {"with no polar shift": {"r²SCAN+rVV10": 0.0, "r²SCAN": 0.0, "PBEsol": 0.0, "LDA": 0.0}, "with the cell's two metals shifted opposite ways": {"r²SCAN+rVV10": "relaxes to no shift", "r²SCAN": "relaxes to no shift", "PBEsol": "relaxes to no shift", "LDA": "relaxes to no shift"}}, "other_forms'_energies_on_their_own_lattices_meV_per_cell": {"with no polar shift": {"r²SCAN+rVV10": 0.0, "r²SCAN": 0.0, "PBEsol": 0.0, "LDA": 0.0}, "with the cell's two metals shifted opposite ways": {"r²SCAN+rVV10": "relaxes to no shift", "r²SCAN": "relaxes to no shift", "PBEsol": "relaxes to no shift", "LDA": "relaxes to no shift"}}, "other_forms_in_larger_cells": {"search": "The learned potential PET-MAD relaxed 96 shaken starts in cells of 1×1, 2×1 and 1×2, on the polar form's lattice. It found no other form lower than 10 meV an atom above the polar one."}, "r²SCAN+rVV10_structure_relaxed_from_a_polar_start": {"cell_A": [[3.8665, 0.0, 0.0], [0.0, 7.4416, 0.0], [0.0, 0.0, 19.0]], "fractional_positions": {"Ta": "0.0129 0.7944 0.5000; 0.0129 0.2056 0.5000", "O": "0.5129 0.7880 0.5000; 0.5129 0.2120 0.5000", "I": "0.0129 0.0000 0.6217; 0.0129 0.0000 0.3783; 0.0129 0.5000 0.5988; 0.0129 0.5000 0.4012"}}, "run_times": ["r²SCAN+rVV10 relaxation in VASP, 4 runs (8 atoms): 234 to 1,615 s each on 16 vCPUs (AMD EPYC).", "r²SCAN+rVV10 single point and bands in VASP (8 atoms): 448 s on 32 vCPUs (AMD EPYC).", "r²SCAN+rVV10 relaxation in VASP, 3 runs (8 atoms): 912 to 1,203 s each on 32 vCPUs (AMD EPYC).", "r²SCAN relaxation in VASP, 3 runs (8 atoms): 183 to 1,818 s each on 16 vCPUs (AMD EPYC).", "r²SCAN single point and bands in VASP (8 atoms): 328 s on 32 vCPUs (AMD EPYC).", "r²SCAN relaxation in VASP, 3 runs (8 atoms): 699 to 931 s each on 32 vCPUs (AMD EPYC, Intel Xeon).", "PBEsol relaxation in VASP, 3 runs (8 atoms): 247 to 1,389 s each on 8 vCPUs (AMD EPYC).", "PBEsol single point and bands in VASP (8 atoms): 330 s on 16 vCPUs (AMD EPYC).", "PBEsol single point and bands with spin–orbit coupling in VASP (8 atoms): 688 s on 32 vCPUs (AMD EPYC).", "PBEsol relaxation in VASP, 3 runs (8 atoms): 718 to 1,050 s each on 16 vCPUs (AMD EPYC, Intel Xeon).", "LDA relaxation in VASP, 3 runs (8 atoms): 129 to 1,056 s each on 8 vCPUs (AMD EPYC).", "LDA single point and bands in VASP (8 atoms): 279 s on 16 vCPUs (AMD EPYC).", "LDA relaxation in VASP, 3 runs (8 atoms): 504 to 789 s each on 16 vCPUs (AMD EPYC).", "HSE06 single point in VASP (8 atoms): 1,625 s on 32 vCPUs (AMD EPYC).", "r²SCAN+rVV10 single points with spin in VASP (8 atoms): 1,152 s on 16 vCPUs (AMD EPYC).", "a search for other forms with the learned potential PET-MAD (16 atoms): 104 s on 16 vCPUs (AMD EPYC)."]}